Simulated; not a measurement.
{"material": "amorphous In₈₉Sn₆Ga₅ oxide", "family": "amorphous oxide semiconductors", "design": {"base": "In", "second": "Sn", "second_percent": 6, "third": "Ga", "third_percent": 5, "fourth": null, "fourth_percent": 0}, "nominal_atomic_percent": {"Ga": 1.98, "In": 35.18, "O": 60.47, "Sn": 2.37}, "method": "One cell of this glass, which learned potentials quenched from the melt and DFT then relaxed. One cell's values scatter about the glass's. Springs kept the hot anions from pairing. So fast a quench leaves more disorder than a real glass has, and the composition may really crystallise or unmix. VASP then calculated the cells in r²SCAN+rVV10 at one k-point, without spin. A cell counts as relaxed if no force is over 0.15 eV/Å. A learned potential proposes how the ions follow a strain or a field, and directions in which it slides are pinned. That can leave one cell's modulus a fifth too high. The moduli are Voigt's averages, an upper bound. Neighbours are counted within 1.32 times the cation's usual distance to its three nearest anions, and their means are over the cations. The mean bond length averages each kind of bond's median. The formation energy is from the elements' crystals and molecules, whose runs had their own cutoff and k-meshes, with no correction. The electrons' responses are plain r²SCAN's. The spectrum is of independent electrons on a finer mesh, with the empty bands raised by HSE06's shift. Tauc's line is fitted where α is 30,000 to 200,000 per cm, and no gap is given where it ends well below the cells' lowest transitions. The index is at 633 nm, from ε∞ in a finite field, with that spectrum's dispersion.", "check_against_measurements": {"summary": "Against measurements on dense films and bulk glasses of oxides and oxynitrides, this method's mean error, and its root-mean-square error in a change, were: density 1% low and 5% (45 cases); Young's modulus 18% low and 21% (29 cases); index 1% high and 3% (34 cases); dielectric constant κ 3% low and 37% (76 cases); Tauc gap 13% low and 23% (31 cases, and 1 with no value). Over amorphous materials of all sorts, they were 1% high and 2% for 50 bond lengths, and 1% high and 13% for 53 coordination numbers. No formation energy or thermal conductivity was compared.", "properties": {"density": {"bar": "met", "least_change_taken_as_resolved": "12%"}, "Young's modulus": {"bar": "missed, with an error in a change of 21% (23% among films), against a bar of 11% and 64% for predicting no change", "least_change_taken_as_resolved": "26%"}, "refractive index": {"bar": "missed, with an error in a change of 4.1% among films, against a bar of 3.5% and 19% for predicting no change", "least_change_taken_as_resolved": "7%"}, "dielectric constant κ": {"bar": "missed, with an error in a change of 37% (45% among films), against a bar of 15% and 90% for predicting no change", "least_change_taken_as_resolved": "57%"}, "mean bond length": {"bar": "missed, with an error in a change of 2.7% among films, against a bar of 2% and 22% for predicting no change", "least_change_taken_as_resolved": "4%"}, "mean coordination number": {"bar": "missed, with an error in a change of 13% (15% among films), against a bar of 10% and 69% for predicting no change", "least_change_taken_as_resolved": "17%"}}}, "atoms_in_the_cell": {"Ga": 2, "In": 36, "O": 61, "Sn": 2}, "density_g_per_cm3": 7.055, "youngs_modulus_gpa": 126.511, "mean_coordination": 5.725, "mean_bond_length_angstrom": 2.16, "formation_energy_ev_per_atom": -1.815, "bulk_modulus_gpa": 133.144, "shear_modulus_gpa": 47.148, "failures": [], "structure_from_the_learned_potential": {"cubic_cell_side_angstrom": 10.908, "positions_angstrom": {"Ga": [[10.445, 2.86, 5.94], [8.221, 9.171, 3.545]], "In": [[2.071, 0.27, 5.677], [4.797, 5.842, 6.831], [10.351, 4.465, 9.688], [4.331, 9.836, 7.518], [9.827, 0.804, 8.309], [10.603, 1.058, 3.278], [3.57, 10.485, 10.788], [3.886, 5.315, 2.304], [9.25, 9.479, 0.65], [0.981, 9.298, 2.549], [1.361, 7.103, 0.296], [7.068, 8.56, 6.395], [6.077, 7.899, 1.517], [2.21, 4.218, 4.867], [9.99, 6.131, 5.001], [8.14, 6.734, 8.946], [1.553, 6.011, 7.708], [7.721, 4.151, 7.091], [1.055, 9.407, 9.243], [7.526, 0.915, 5.918], [0.746, 1.441, 0.187], [8.197, 3.543, 3.432], [2.06, 7.539, 4.796], [8.536, 1.942, 0.193], [0.669, 4.065, 2.178], [3.239, 4.327, 10.317], [4.551, 9.548, 4.348], [6.601, 6.128, 4.28], [4.498, 7.419, 9.76], [6.673, 4.574, 0.459], [6.796, 9.841, 9.66], [10.278, 9.004, 5.985], [2.979, 1.817, 2.559], [4.868, 2.595, 5.176], [6.302, 0.814, 2.215], [9.245, 6.303, 1.596]], "O": [[3.038, 9.208, 5.91], [2.888, 8.685, 3.25], [7.148, 3.027, 9.83], [8.598, 5.356, 10.72], [2.848, 5.999, 5.949], [9.413, 2.189, 4.513], [0.513, 10.498, 4.599], [0.269, 5.282, 0.511], [3.844, 3.521, 3.529], [8.085, 8.083, 1.925], [10.644, 7.942, 1.276], [8.295, 4.829, 5.199], [6.131, 6.549, 10.765], [0.314, 4.508, 5.839], [5.482, 7.496, 5.579], [1.88, 9.23, 0.419], [10.127, 2.374, 9.755], [8.785, 8.013, 7.291], [10.168, 2.329, 1.554], [8.286, 8.48, 10.043], [0.139, 10.181, 7.539], [8.514, 10.072, 5.281], [7.675, 0.436, 8.34], [5.11, 0.211, 9.296], [3.399, 0.758, 7.168], [3.241, 3.279, 6.4], [5.849, 10.307, 6.034], [8.99, 2.345, 7.011], [5.093, 6.836, 2.954], [6.589, 5.636, 7.971], [8.188, 7.553, 4.565], [4.385, 0.785, 1.401], [7.568, 0.1, 0.494], [1.975, 5.574, 3.191], [4.727, 4.056, 0.856], [5.164, 9.086, 0.131], [5.647, 4.608, 5.39], [1.339, 0.44, 1.993], [0.793, 1.8, 6.864], [4.152, 2.916, 9.039], [10.42, 10.686, 10.253], [2.078, 3.047, 0.884], [9.954, 5.017, 3.106], [9.374, 5.182, 8.055], [0.476, 7.193, 6.349], [7.367, 5.268, 2.434], [6.262, 2.423, 6.902], [6.336, 9.725, 3.109], [1.536, 4.073, 8.868], [0.759, 7.272, 9.222], [3.219, 6.271, 0.399], [0.054, 7.944, 4.042], [1.22, 2.634, 3.728], [5.829, 8.482, 8.284], [7.304, 2.657, 1.704], [3.605, 5.924, 8.588], [2.082, 0.888, 9.601], [6.624, 1.823, 4.175], [3.158, 9.049, 9.059], [9.486, 10.263, 2.607], [3.725, 0.761, 4.325]], "Sn": [[5.897, 1.925, 8.789], [2.46, 2.304, 8.029]]}}, "structure_relaxed_by_dft": {"cubic_cell_side_angstrom": 10.889, "positions_angstrom": {"Ga": [[10.436, 2.855, 5.929], [8.206, 9.159, 3.537]], "In": [[2.076, 0.278, 5.653], [4.785, 5.834, 6.822], [10.342, 4.467, 9.68], [4.326, 9.822, 7.498], [9.81, 0.792, 8.302], [10.582, 1.063, 3.274], [3.558, 10.465, 10.77], [3.89, 5.299, 2.303], [9.236, 9.462, 0.646], [0.97, 9.288, 2.55], [1.365, 7.085, 0.323], [7.062, 8.557, 6.389], [6.064, 7.874, 1.514], [2.213, 4.221, 4.863], [9.954, 6.123, 5.021], [8.132, 6.728, 8.923], [1.538, 5.983, 7.691], [7.73, 4.126, 7.118], [1.051, 9.369, 9.221], [7.525, 0.922, 5.901], [0.744, 1.443, 0.182], [8.165, 3.534, 3.43], [2.056, 7.524, 4.783], [8.517, 1.943, 0.18], [0.658, 4.056, 2.189], [3.231, 4.32, 10.301], [4.551, 9.51, 4.339], [6.579, 6.116, 4.279], [4.486, 7.401, 9.741], [6.662, 4.566, 0.448], [6.778, 9.825, 9.651], [10.271, 9.002, 5.969], [2.977, 1.811, 2.548], [4.858, 2.586, 5.17], [6.29, 0.815, 2.212], [9.227, 6.293, 1.613]], "O": [[3.026, 9.197, 5.898], [2.882, 8.683, 3.238], [7.142, 3.034, 9.783], [8.594, 5.342, 10.705], [2.85, 5.992, 5.936], [9.379, 2.174, 4.516], [0.507, 10.478, 4.589], [0.281, 5.27, 0.524], [3.833, 3.509, 3.518], [8.071, 8.071, 1.915], [10.622, 7.928, 1.281], [8.268, 4.807, 5.211], [6.126, 6.534, 10.737], [0.321, 4.515, 5.85], [5.457, 7.501, 5.57], [1.874, 9.213, 0.416], [10.114, 2.375, 9.736], [8.786, 7.98, 7.261], [10.145, 2.339, 1.559], [8.28, 8.468, 10.016], [0.149, 10.166, 7.525], [8.506, 10.063, 5.27], [7.662, 0.425, 8.325], [5.09, 0.206, 9.283], [3.422, 0.772, 7.139], [3.239, 3.289, 6.401], [5.848, 10.303, 6.016], [8.984, 2.334, 7.016], [5.065, 6.842, 2.964], [6.583, 5.627, 7.948], [8.167, 7.534, 4.556], [4.385, 0.792, 1.385], [7.552, 0.1, 0.495], [1.968, 5.572, 3.181], [4.723, 4.037, 0.849], [5.152, 9.069, 0.132], [5.598, 4.607, 5.356], [1.339, 0.446, 1.986], [0.805, 1.79, 6.847], [4.149, 2.914, 9.028], [10.404, 10.667, 10.23], [2.073, 3.044, 0.889], [9.925, 4.998, 3.124], [9.382, 5.18, 8.031], [0.484, 7.196, 6.351], [7.341, 5.269, 2.428], [6.25, 2.427, 6.884], [6.33, 9.712, 3.101], [1.529, 4.057, 8.855], [0.756, 7.232, 9.222], [3.225, 6.262, 0.407], [0.039, 7.92, 4.025], [1.211, 2.623, 3.754], [5.828, 8.458, 8.268], [7.286, 2.66, 1.686], [3.588, 5.9, 8.578], [2.081, 0.888, 9.577], [6.623, 1.826, 4.156], [3.149, 9.02, 9.027], [9.467, 10.261, 2.598], [3.73, 0.757, 4.304]], "Sn": [[5.879, 1.918, 8.766], [2.461, 2.297, 8.017]]}}, "run_times": ["melt and quench on the learned potential PET-MAD-S 1.6 (with VASP's single points, to correct its pressure), 6 runs (99 to 101 atoms): 3,618 to 7,329 s each on 16 vCPUs (AMD EPYC).", "r²SCAN+rVV10 relaxation in VASP, 6 runs (99 to 101 atoms): 1,916 to 6,525 s each on 16 vCPUs (AMD EPYC, Intel Xeon).", "r²SCAN response to a field in VASP, 4 runs (99 to 101 atoms): 1,642 to 4,212 s each on 16 vCPUs (AMD EPYC, Intel Xeon).", "r²SCAN+rVV10 force constants in VASP, 4 runs (99 to 101 atoms): 1,287 to 1,947 s each on 16 vCPUs (AMD EPYC, Intel Xeon).", "r²SCAN+rVV10 elastic constants in VASP, 6 runs (99 to 101 atoms): 2,870 to 3,969 s each on 16 vCPUs (AMD EPYC).", "HSE06 levels in VASP, 4 runs (99 to 101 atoms): 255 to 475 s each on 16 vCPUs (AMD EPYC, Intel Xeon).", "r²SCAN optical spectrum in VASP, 4 runs (99 to 101 atoms): 1,329 to 2,867 s each on 16 vCPUs (AMD EPYC, Intel Xeon)."]}